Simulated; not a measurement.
{"formula": "TlCo(SO4)2", "space_group": "C2/m", "property": "band gap", "method": {"name": "HSE06, without phonons or spin–orbit coupling, but for the values that name the coupling", "program": "dft", "known_error": "In our tests on 44 magnetic insulators of 3d metals, HSE06 missed the measured gap, mostly an edge of absorption, by 0.7 eV on average, and was usually too wide."}, "notes": ["Whether the gap is direct is judged in the zone of the magnetic cell, which is twice as large as the crystal's primitive cell and folds its bands.", "That is with the moments along c, and is only an estimate, since a magnet's band edges may be other states in the two methods.", "The remaining notes are on the crystal's structure and ground state.", "r²SCAN+U can choose the wrong magnetic order, or give one to a crystal that really has none."], "caution": "The crystal's structure or ground state is in some doubt; see the notes after the results.", "structure": {"cell": {"a": 8.111, "b": 5.189, "c": 8.137, "beta": 96.26}, "sites": [["Tl", "2a", 0, 0, 0], ["Co", "2c", 0, 0, 0.5], ["S", "4i", 0.3758, 0, 0.6886], ["O", "4i", 0.2436, 0, 0.549], ["O", "4i", 0.3174, 0, 0.8508], ["O", "8j", 0.0173, 0.2678, 0.3273]], "relaxed_in": "r²SCAN+U (U = 2.3 eV on Co)", "starting_structure": "a calculated one from the Alexandria database"}, "values": {"band_gap_eV": 2.31, "gap_type": "direct", "least_direct_gap_eV": 2.31, "band_gap_with_spin_orbit_eV": 2.29, "sizes_of_the_largest_moments_within_atomic_spheres_μB": {"Co": 3.15}}, "ground_state": {"method": "r²SCAN+U", "program": "dft", "energy_above_hull_meV_per_atom": 39, "band_gap_eV": 1.21, "band_gap_with_spin_orbit_eV": 1.19, "magnetic_order": "antiferromagnetic", "kind_of_order_is_decided_in_this_method": false}, "notes_on_the_results": {"notes": ["The gap with spin–orbit coupling is HSE06's, less the 0.02 eV that the coupling takes from the gap in r²SCAN+U on this structure.", "The remaining notes are on the crystal's structure and ground state.", "In its magnetic order, a distortion shifts atoms by up to 0.01 Å, which is averaged out in the structure that is given."]}, "run_times": {"this_property": ["HSE06 single point with band energies (24 atoms, 30 k-points, bands at 7 k-points, spin-polarised): 98 s on 16 vCPUs (Intel Xeon)."]}}